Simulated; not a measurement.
{"material": "amorphous SiO₂/largely crystalline HfO₂ with an oxide layer of 50% Gd and 50% Nb", "family": "dipole layers between amorphous silica and largely crystalline hafnia", "design": {"dopant": "Nb", "codopant": "Gd", "share": 50}, "added_cations_1e14_per_cm2": {"Gd": 3.63, "Nb": 3.63}, "method": "Learned potentials made this structure. NEP89 quenched the two films, and PET-MAD relaxed them, and then, with every mass set to 25 u, melted the middle of the stack at 5000 K, held it at 3200 K for 4.5 ps, cooled it to 1400 K in 9 ps and then to 100 K, and relaxed it. r²SCAN in VASP at 420 eV (PAW, Γ point, dipole correction) then relaxed it for up to 12 steps, towards 0.12 eV/Å. Atoms tagged 0 stayed where the potentials put them, and those tagged 2 moved as one body. A threshold shift is the vacuum step of a blank, which is the same stack with a layer of HfO₂, less this stack's. The learned potential is poor for open 4f shells, so it melted Y in place of Gd, and only the DFT relaxation tells the two apart. There Gd is trivalent, with its 4f electrons held in the core, so their levels are left out of the gap. Our DFT code has no PAW file of Eu, Gd or Yb with 4f in the core, so VASP calculated these cells. The undoped ones are our DFT code's.", "check_against_measurements": "This method missed its check: for six elements, differences between mean shifts were 0.32 V off, where 0.25 was allowed and predicting no change gives 0.44. That supports a large change's direction, and not its size. The other quantities are unchecked. Measured with Gd alone, in other stacks: about −0.35 V from a cap of unknown dose, though +0.11 V without the gate's silicon overlayer (Caraveo-Frescas et al., Applied Physics Letters, 2012). No measured shift was compared for Nb.", "limits": "There is no silicon channel, gate metal or fixed charge, and the layer was put at the interface by hand. The potentials have no explicit long-range electrostatics. PET-MAD's energies favour large dipoles more than r²SCAN's do, so it probably exaggerates differences between layers. The slab's free faces can set its gap. The melt's height is fixed by an assumed volume for each oxide, which the added thickness mostly repeats.", "note": "This is one small glass. Its step scatters from glass to glass by 0.6 to 1.2 V, depending on the layer, so only the mean of many is a prediction. A state's shares are of its weight inside VASP's PAW spheres, and another division would give other shares.", "zero_of_the_shifts": "The blank only adds HfO₂ to HfO₂, which should shift nothing, yet its vacuum step lies 0.26 ± 0.05 V from that of the stack with no layer, for an unknown cause. So the zero of these shifts is unsure by about that much, and those from the blank were mostly more negative than the measured ones. This layer's mean shift is negative from the blank and positive from the stack with no layer, so the calculation doesn't show which way it moves a threshold.", "threshold_shift_of_all_cells_V": {"mean": -0.213, "standard_error": 0.074, "cells": 127, "mean_from_the_stack_with_no_layer": 0.05}, "r2SCAN": {"vacuum_step_hafnia_less_silica_eV": -1.757, "slab_gap_eV": 2.484, "highest_filled_state_shares": {"Si": 0.0, "O": 0.91, "Hf": 0.06, "Gd": 0.02, "Nb": 0.01}, "lowest_empty_state_shares": {"Si": 0.02, "O": 0.15, "Hf": 0.0, "Gd": 0.01, "Nb": 0.82}, "threshold_shift_V": -0.547, "largest_force_left_eV_per_angstrom": 0.255, "dopants": {"Gd": {"effective_coordination_number": 4.83, "oxygen_bond_angstrom": 2.255, "share_of_its_oxygens_on_Si": 0.29, "share_of_its_oxygens_on_Hf": 0.41}, "Nb": {"effective_coordination_number": 4.34, "oxygen_bond_angstrom": 1.918, "share_of_its_oxygens_on_Si": 0.44, "share_of_its_oxygens_on_Hf": 0.28}}, "Si_O_Si_bridges": 41, "oxygens_on_one_Si": 14, "O_O_bonds": 0}, "structure_from_the_learned_potentials": {"cell_angstrom": [10.5, 10.5, 30.0], "elements": "Si O Si Si Si O O Si O O Si O O O O O Si O Si O O O O Si O Si Si O O O O Si O O O Si Si Si O O O Si Si Si Si O Si O O O O O O Si O O Si O O O O O O O O O Si O O Si O O Hf Hf O O O O Hf O Hf O O O O O O O Hf O O O O Hf Hf O O O Hf Hf O O Hf Hf O O O Hf O O O O O O O Hf Hf O Hf O O O O O O O O Hf O Hf O Hf Hf O O Hf O Hf O Hf O Hf Hf O O O Gd Gd O O O O O Gd O O Gd Nb O O O O O Nb Nb O Nb O", "tags": "000101000001100001110101011000110100001110110110101011000011010011101011212221211122111211212222122122212211221122212211112211121211211221221111111111111111111111111111", "positions_angstrom": [[4.517, 4.554, 6.386], [3.075, 4.313, 7.079], [4.161, 9.939, 6.403], [7.053, 9.792, 12.339], [8.043, 7.101, 6.468], [4.37, 0.776, 10.403], [4.951, 3.144, 5.729], [3.866, 0.668, 8.884], [1.1, 3.578, 8.746], [8.564, 9.489, 8.834], [5.426, 1.963, 6.746], [10.258, 10.308, 10.763], [1.427, 0.417, 12.756], [9.339, 2.092, 8.474], [1.422, 2.11, 6.638], [8.844, 5.83, 5.872], [1.598, 0.598, 7.219], [5.408, 6.526, 14.658], [5.258, 1.731, 11.405], [7.982, 9.103, 11.236], [9.036, 8.365, 6.53], [1.646, 6.213, 11.566], [6.899, 2.22, 7.312], [9.194, 5.466, 14.267], [2.257, 0.732, 8.698], [5.274, 4.654, 10.891], [9.242, 9.118, 10.252], [7.51, 6.721, 7.966], [4.508, 1.939, 8.1], [8.569, 0.456, 6.577], [6.002, 8.57, 12.726], [0.894, 7.583, 11.298], [5.689, 4.797, 7.492], [3.636, 4.65, 10.902], [2.621, 10.382, 6.183], [6.006, 6.187, 8.265], [9.541, 4.578, 6.587], [8.461, 1.982, 7.093], [5.515, 3.931, 14.734], [5.801, 5.772, 9.826], [10.098, 7.691, 10.272], [9.264, 9.726, 7.367], [2.53, 4.927, 12.057], [9.04, 1.122, 17.464], [1.624, 3.633, 7.193], [4.372, 2.175, 12.645], [0.99, 9.818, 11.722], [5.227, 0.574, 5.931], [5.793, 3.112, 10.667], [0.638, 4.596, 6.328], [2.71, 6.349, 16.364], [5.017, 7.252, 7.544], [0.381, 8.497, 12.594], [4.996, 5.157, 13.792], [9.304, 4.631, 8.221], [4.519, 5.859, 5.395], [5.155, 7.275, 5.918], [0.322, 10.137, 7.412], [8.22, 6.818, 14.259], [6.493, 0.734, 11.892], [6.736, 7.377, 5.534], [1.219, 1.807, 14.996], [4.384, 8.617, 5.496], [4.37, 9.854, 8.042], [6.349, 8.579, 16.082], [9.788, 3.63, 10.656], [10.267, 3.7, 12.195], [8.979, 3.137, 6.071], [0.155, 7.374, 17.475], [10.008, 3.449, 9.106], [1.424, 3.757, 12.276], [9.685, 5.119, 12.765], [3.566, 3.017, 23.085], [1.793, 6.642, 20.48], [8.809, 1.606, 22.6], [3.568, 1.644, 24.559], [1.819, 4.135, 22.783], [3.579, 0.211, 20.747], [0.067, 3.02, 23.08], [7.203, 2.793, 20.816], [5.269, 1.384, 20.47], [1.986, 8.047, 19.025], [5.314, 1.606, 22.599], [3.564, 6.904, 24.53], [1.993, 0.069, 18.776], [0.095, 8.009, 20.808], [6.201, 1.336, 15.864], [1.821, 9.391, 22.771], [5.238, 6.637, 20.486], [5.775, 5.168, 12.367], [7.066, 4.465, 24.604], [3.549, 2.703, 20.938], [3.563, 4.462, 24.605], [0.069, 8.275, 23.051], [5.314, 5.613, 24.169], [8.815, 4.132, 22.788], [10.41, 0.146, 20.269], [3.572, 9.701, 24.589], [8.819, 0.35, 24.177], [0.244, 9.093, 18.808], [5.314, 4.132, 22.793], [0.068, 4.465, 24.598], [7.069, 8.271, 23.055], [3.545, 3.979, 19.119], [0.066, 6.904, 24.523], [5.312, 6.86, 22.577], [3.231, 3.641, 17.262], [8.823, 6.693, 20.437], [5.324, 9.389, 22.774], [1.818, 6.864, 22.573], [7.929, 0.231, 18.198], [6.958, 5.559, 20.693], [7.064, 1.647, 24.561], [0.07, 9.702, 24.589], [0.068, 1.646, 24.55], [8.811, 1.353, 20.524], [3.57, 8.272, 23.053], [7.064, 6.905, 24.532], [6.894, 4.152, 19.249], [3.645, 8.048, 20.92], [1.684, 5.362, 18.844], [8.748, 5.092, 19.031], [8.81, 6.861, 22.574], [7.073, 9.702, 24.595], [0.048, 5.504, 20.751], [3.534, 5.503, 20.626], [7.084, 0.216, 20.723], [1.818, 5.613, 24.162], [8.752, 8.262, 19.042], [7.064, 3.018, 23.086], [10.424, 2.703, 20.966], [6.977, 9.293, 19.286], [8.816, 5.612, 24.164], [8.739, 1.79, 16.004], [7.032, 8.033, 20.942], [5.321, 0.35, 24.178], [1.822, 1.608, 22.598], [0.027, 4.058, 19.285], [8.819, 9.39, 22.772], [1.822, 0.35, 24.175], [7.846, 9.758, 13.805], [1.792, 1.259, 20.507], [3.596, 9.329, 19.214], [5.387, 7.948, 18.91], [10.5, 5.797, 15.147], [3.895, 8.977, 17.117], [3.055, 1.214, 13.97], [10.016, 0.908, 14.241], [9.22, 2.306, 18.658], [3.39, 5.15, 13.445], [4.508, 10.009, 14.464], [3.512, 1.094, 16.231], [1.717, 2.749, 19.202], [1.737, 2.116, 17.047], [7.015, 3.816, 17.221], [8.268, 4.243, 14.779], [4.703, 6.918, 16.9], [0.992, 5.882, 16.809], [5.283, 0.036, 18.813], [10.35, 0.171, 17.297], [9.647, 2.449, 12.958], [5.232, 5.383, 18.69], [1.942, 8.809, 10.828], [7.007, 3.048, 15.633], [4.879, 10.387, 16.18], [0.332, 4.064, 17.225], [6.807, 8.026, 14.369], [5.286, 2.825, 19.098]]}, "structure_after_r2SCAN": {"cell_angstrom": [10.5, 10.5, 30.0], "elements": "Si O Si Si Si O O Si O O Si O O O O O Si O Si O O O O Si O Si Si O O O O Si O O O Si Si Si O O O Si Si Si Si O Si O O O O O O Si O O Si O O O O O O O O O Si O O Si O O Hf Hf O O O O Hf O Hf O O O O O O O Hf O O O O Hf Hf O O O Hf Hf O O Hf Hf O O O Hf O O O O O O O Hf Hf O Hf O O O O O O O O Hf O Hf O Hf Hf O O Hf O Hf O Hf O Hf Hf O O O Gd Gd O O O O O Gd O O Gd Nb O O O O O Nb Nb O Nb O", "tags": "000101000001100001110101011000110100001110110110101011000011010011101011212221211122111211212222122122212211221122212211112211121211211221221111111111111111111111111111", "positions_angstrom": [[4.517, 4.554, 6.386], [3.075, 4.313, 7.079], [4.161, 9.939, 6.403], [6.793, 9.946, 12.326], [8.043, 7.101, 6.468], [4.308, 0.821, 10.413], [4.951, 3.144, 5.729], [3.866, 0.668, 8.884], [1.1, 3.578, 8.746], [8.564, 9.489, 8.834], [5.426, 1.963, 6.746], [9.902, 10.259, 11.108], [0.921, 0.288, 13.218], [9.339, 2.092, 8.474], [1.422, 2.11, 6.638], [8.844, 5.83, 5.872], [1.598, 0.598, 7.219], [5.073, 6.754, 14.672], [5.056, 1.863, 11.438], [7.572, 9.186, 11.144], [9.036, 8.365, 6.53], [1.329, 6.15, 11.482], [6.899, 2.22, 7.312], [8.926, 5.636, 14.283], [2.257, 0.732, 8.698], [5.098, 4.776, 10.914], [8.972, 9.135, 10.346], [7.51, 6.721, 7.966], [4.508, 1.939, 8.1], [8.569, 0.456, 6.577], [5.663, 8.82, 12.789], [0.569, 7.542, 11.432], [5.689, 4.797, 7.492], [3.452, 4.762, 10.902], [2.621, 10.382, 6.183], [6.006, 6.187, 8.265], [9.541, 4.578, 6.587], [8.461, 1.982, 7.093], [5.139, 4.162, 14.774], [5.704, 5.829, 9.827], [9.8, 7.698, 10.395], [9.264, 9.726, 7.367], [2.313, 4.974, 12.037], [8.677, 1.569, 17.7], [1.624, 3.633, 7.193], [4.074, 2.332, 12.59], [0.562, 9.701, 12.129], [5.227, 0.574, 5.931], [5.615, 3.239, 10.716], [0.638, 4.596, 6.328], [2.301, 6.877, 16.429], [5.017, 7.252, 7.544], [-0.012, 8.276, 12.811], [4.702, 5.391, 13.801], [9.304, 4.631, 8.221], [4.519, 5.859, 5.395], [5.155, 7.275, 5.918], [0.322, 10.137, 7.412], [7.918, 6.948, 14.213], [6.31, 0.934, 11.975], [6.736, 7.377, 5.534], [0.716, 2.255, 15.115], [4.384, 8.617, 5.496], [4.37, 9.854, 8.042], [5.937, 8.9, 16.032], [9.774, 3.688, 10.654], [10.08, 3.752, 12.237], [8.979, 3.137, 6.071], [-0.302, 7.841, 17.6], [10.008, 3.449, 9.106], [1.269, 3.742, 12.396], [9.51, 5.172, 12.836], [3.133, 3.49, 23.204], [1.374, 7.148, 20.608], [8.376, 2.079, 22.719], [3.135, 2.117, 24.678], [1.386, 4.608, 22.902], [3.13, 0.703, 20.876], [-0.366, 3.493, 23.2], [6.816, 3.273, 20.902], [4.835, 1.864, 20.627], [1.546, 8.58, 19.175], [4.881, 2.079, 22.718], [3.131, 7.377, 24.649], [1.617, 0.627, 18.859], [-0.34, 8.482, 20.939], [5.89, 1.592, 15.909], [1.388, 9.864, 22.89], [4.807, 7.134, 20.612], [5.526, 5.345, 12.4], [6.633, 4.938, 24.723], [3.126, 3.19, 21.081], [3.13, 4.935, 24.724], [-0.364, 8.747, 23.17], [4.881, 6.086, 24.288], [8.382, 4.604, 22.908], [10.014, 0.633, 20.396], [3.139, 10.173, 24.708], [8.386, 0.823, 24.296], [-0.222, 9.536, 18.969], [4.881, 4.605, 22.912], [-0.365, 4.938, 24.717], [6.636, 8.744, 23.174], [3.116, 4.476, 19.282], [-0.368, 7.377, 24.642], [4.879, 7.332, 22.696], [2.847, 4.155, 17.408], [8.392, 7.136, 20.576], [4.89, 9.862, 22.893], [1.385, 7.337, 22.692], [7.589, 0.812, 18.619], [6.517, 6.04, 20.808], [6.63, 2.119, 24.68], [-0.363, 10.175, 24.708], [-0.365, 2.118, 24.669], [8.374, 1.819, 20.645], [3.137, 8.745, 23.172], [6.63, 7.378, 24.651], [6.455, 4.642, 19.365], [3.219, 8.542, 21.036], [1.284, 5.875, 18.975], [8.323, 5.546, 19.19], [8.377, 7.334, 22.693], [6.64, 10.174, 24.714], [-0.364, 6.002, 20.869], [3.109, 6.002, 20.755], [6.645, 0.686, 20.969], [1.385, 6.086, 24.281], [8.301, 8.734, 19.211], [6.63, 3.491, 23.205], [9.997, 3.183, 21.1], [6.537, 9.785, 19.521], [8.383, 6.085, 24.283], [8.334, 2.153, 16.233], [6.586, 8.496, 21.092], [4.888, 0.823, 24.297], [1.389, 2.081, 22.717], [-0.37, 4.54, 19.422], [8.386, 9.862, 22.891], [1.389, 0.823, 24.294], [7.633, 9.89, 13.76], [1.356, 1.75, 20.628], [3.17, 9.849, 19.325], [4.971, 8.447, 19.047], [10.15, 6.083, 15.22], [3.519, 9.471, 17.22], [2.498, 1.677, 13.914], [9.55, 1.137, 14.488], [8.953, 2.785, 18.798], [3.111, 5.358, 13.423], [3.946, 10.397, 14.374], [3.141, 1.624, 16.15], [1.324, 3.272, 19.364], [1.383, 2.578, 17.164], [6.598, 4.24, 17.331], [7.975, 4.426, 14.82], [4.315, 7.34, 17.002], [0.59, 6.353, 16.921], [4.892, 0.516, 19.045], [9.883, 0.508, 17.455], [9.382, 2.517, 12.942], [4.812, 5.874, 18.823], [1.601, 8.837, 11.173], [6.634, 3.376, 15.75], [4.417, 10.778, 16.068], [-0.063, 4.532, 17.386], [6.513, 8.204, 14.385], [4.855, 3.328, 19.274]]}, "run_times": ["melt and quench of 2 cells with the learned potential PET-MAD, 64 runs (168 atoms): 2,176 to 6,065 s each on 4 vCPUs (AMD EPYC, Intel Xeon).", "r²SCAN relaxation in VASP, 128 runs (168 atoms): 936 to 8,833 s each on 16 vCPUs (AMD EPYC, Intel Xeon).", "HSE06 single point in VASP, 4 runs (168 atoms): 1,689 to 2,091 s each on 16 vCPUs (AMD EPYC)."]}